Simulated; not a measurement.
{"formula": "Mg2CdZnSe4", "space_group": "I-42m", "property": "phonon spectrum", "method": {"name": "harmonic phonons by finite displacements in r²SCAN+rVV10", "program": "The DFT code for the forces and phonopy 4.13 for the interpolation, with our own scripts for the force constants and sums", "known_error": "In our tests of r²SCAN on insulators without moments, the highest optical frequency at Γ, without any longitudinal shift, was typically 1.3% from the measured one (91 crystals) and the entropy at 298 K 1.2% (62), with nine in ten within about 6 and 4%, but one soft polar mode was 30% too low."}, "notes": ["The force constants are from frozen waves at 4 distinct wavevectors, on a superlattice that is at least 11 Å across.", "The LO–TO splitting is from Born charges and ε∞ found by perturbation theory with r²SCAN.", "The optical frequencies at Γ are without the shift of the longitudinal modes.", "The sums over the modes are given whether or not the crystal survives to each temperature, and leave out anharmonicity and thermal expansion.", "An instability between the calculated wavevectors could be missed, as could a weak one to a uniform strain.", "The Debye temperature is that of a Debye spectrum with the same mean frequency, and can lie far from the usual one, which rests on the sound waves.", "The dispersion's lines are in the reciprocal axes of the conventional cell, and run from Γ up to the wave that doubles the primitive cell. A point with * is interpolated, which is least sure for the lowest branches, and can make a real mode imaginary. At ζ = 0 the longitudinal modes have their shift for that direction.", "Wavevectors q are in the reciprocal axes of the conventional cell.", "The remaining notes are on the crystal's structure and ground state.", "The gap in r²SCAN+rVV10 is typically 20 to 30% too narrow, by our tests."], "structure": {"cell": {"a": 5.918, "c": 11.706}, "sites": [["Mg", "4d", 0, 0.5, 0.25], ["Cd", "2a", 0, 0, 0], ["Zn", "2b", 0, 0, 0.5], ["Se", "8i", 0.2359, 0.2359, 0.3755]], "relaxed_in": "r²SCAN+rVV10", "starting_structure": "a calculated one from the Alexandria database"}, "values": {"has_imaginary_modes": false, "highest_frequency_cm-1": 334, "optical_frequencies_at_gamma_cm-1": [63, 63, 63, 93, 93, 100, 165, 170, 170, 170, 174, 182, 196, 196, 211, 277, 283, 283, 288, 288, 296], "highest_longitudinal_frequency_at_gamma_cm-1": 334, "frequencies_at_zone_boundary_cm-1": {"q = (1/2, 1/2, 0)": [41, 43, 44, 55, 55, 63, 75, 92, 135, 147, 156, 165, 175, 179, 187, 200, 201, 215, 282, 284, 286, 291, 296, 303], "q = (0, 0, 1)": [44, 44, 52, 63, 63, 72, 72, 80, 96, 127, 173, 173, 177, 182, 184, 199, 199, 225, 274, 281, 281, 299, 299, 333], "q = (1/2, 0, 1/2)": [46, 53, 59, 62, 69, 74, 97, 98, 122, 122, 154, 157, 170, 182, 187, 204, 209, 212, 281, 281, 285, 286, 303, 306]}, "dispersion_cm-1": {"(ζ, 0, 0)": {"ζ = 0": [0, 0, 0, 63, 63, 64, 93, 93, 100, 165, 169, 170, 174, 174, 182, 196, 210, 211, 277, 283, 288, 288, 296, 317], "ζ = 1/4*": [28, 35, 50, 60, 69, 73, 82, 90, 104, 152, 159, 168, 175, 179, 183, 200, 210, 212, 276, 283, 289, 291, 292, 314], "ζ = 1/2*": [44, 55, 56, 59, 74, 75, 92, 99, 114, 135, 144, 164, 169, 181, 188, 204, 209, 212, 279, 283, 286, 291, 296, 307], "ζ = 3/4*": [49, 50, 54, 63, 71, 71, 82, 85, 111, 131, 155, 169, 172, 184, 186, 201, 206, 217, 275, 285, 287, 294, 301, 316], "ζ = 1": [44, 44, 52, 63, 63, 72, 72, 80, 96, 127, 173, 173, 177, 182, 184, 199, 199, 225, 274, 281, 281, 299, 299, 333]}, "(ζ, ζ, 0)": {"ζ = 0": [0, 0, 0, 63, 63, 64, 93, 93, 100, 165, 169, 170, 174, 174, 182, 196, 210, 211, 277, 283, 288, 288, 296, 317], "ζ = 1/8*": [18, 26, 40, 62, 63, 72, 85, 91, 103, 158, 162, 172, 174, 179, 182, 198, 210, 211, 276, 283, 289, 290, 293, 315], "ζ = 1/4*": [33, 48, 56, 60, 66, 75, 79, 94, 98, 152, 157, 167, 177, 178, 184, 200, 208, 213, 277, 283, 289, 289, 295, 309], "ζ = 3/8*": [41, 47, 51, 55, 67, 69, 71, 90, 120, 154, 156, 161, 178, 179, 185, 201, 203, 214, 282, 283, 286, 288, 300, 302], "ζ = 1/2": [41, 43, 44, 55, 55, 63, 75, 92, 135, 147, 156, 165, 175, 179, 187, 200, 201, 215, 282, 284, 286, 291, 296, 303]}, "(0, 0, ζ)": {"ζ = 0": [0, 0, 0, 63, 63, 63, 93, 93, 100, 165, 169, 170, 170, 182, 186, 196, 196, 217, 277, 283, 283, 288, 288, 334], "ζ = 1/4*": [15, 15, 29, 62, 63, 63, 90, 90, 97, 167, 168, 171, 171, 175, 190, 197, 197, 218, 277, 283, 283, 290, 290, 334], "ζ = 1/2*": [28, 28, 52, 63, 63, 63, 83, 83, 90, 155, 171, 172, 172, 175, 191, 198, 198, 221, 276, 282, 282, 294, 294, 333], "ζ = 3/4*": [39, 39, 53, 63, 63, 76, 76, 83, 83, 138, 173, 173, 175, 179, 188, 199, 199, 224, 275, 281, 281, 297, 297, 333], "ζ = 1": [44, 44, 52, 63, 63, 72, 72, 80, 96, 127, 173, 173, 177, 182, 184, 199, 199, 225, 274, 281, 281, 299, 299, 333]}}, "density_of_states": {"bin_width_cm-1": 20, "percent_of_modes": [0, 2, 11, 13, 7, 2, 3, 8, 10, 7, 11, 0, 0, 3, 17, 5, 1]}, "mean_frequency_cm-1": 166, "mean_frequency_by_element_cm-1": {"Mg": 254, "Cd": 100, "Zn": 143, "Se": 145}, "debye_temperature_of_the_mean_frequency_K": 319, "widest_gap_cm-1": 49, "branch_groups": [{"branches": 18, "range_cm-1": [0, 225], "kinetic_energy_percent": {"Se": 61, "Cd": 17, "Zn": 17}}, {"branches": 6, "range_cm-1": [274, 334], "kinetic_energy_percent": {"Mg": 81, "Se": 18}}], "zero_point_energy_meV_per_atom": 31.0, "vibrational_free_energy_meV_per_atom": {"50 K": 30, "100 K": 25, "200 K": 4, "298 K": -28, "600 K": -170, "1000 K": -416}, "vibrational_entropy_J_per_K_mol_atoms": {"50 K": 5.3, "100 K": 13.6, "200 K": 26.8, "298 K": 35.8, "600 K": 52.6, "1000 K": 65.2}, "isochoric_heat_capacity_J_per_K_mol_atoms": {"50 K": 8.4, "100 K": 15.8, "200 K": 21.7, "298 K": 23.3, "600 K": 24.5, "1000 K": 24.8}, "isochoric_specific_heat_at_298_K_J_per_g_K": 0.344, "mean_on_site_force_constant_N_per_m": {"Mg": 101, "Cd": 90, "Zn": 97, "Se": 122}, "rms_displacement_along_one_axis_at_298_K_Å": {"Mg": 0.123, "Cd": 0.132, "Zn": 0.122, "Se": 0.112}, "rms_displacement_along_one_axis_at_0_K_Å": {"Mg": 0.06, "Cd": 0.046, "Zn": 0.05, "Se": 0.045}, "rms_displacement_by_axis_at_298_K_Å": {"Mg": {"c": 0.122, "perpendicular to c": 0.123}, "Cd": {"c": 0.138, "perpendicular to c": 0.13}, "Zn": {"c": 0.122, "perpendicular to c": 0.123}, "Se": {"c": 0.112, "perpendicular to c": 0.112}}}, "ground_state": {"method": "r²SCAN+rVV10", "program": "dft", "energy_above_hull_meV_per_atom": 20, "magnetic_order": "none"}, "notes_on_the_results": {"notes": ["The zone's boundary is listed only where a wave doubles the cell. The softest mode there has 45% of its kinetic energy on Cd, 39% on Se and 16% on Zn, and moves the atoms mostly perpendicular to c. Cd moves furthest."]}, "run_times": {"this_property": ["r²SCAN+rVV10 single point, 11 runs (8 atoms, 128 k-points): 19 to 49 s each on 4 vCPUs (AMD EPYC), summing to 6.5 min.", "r²SCAN+rVV10 single point, 24 runs (16 atoms, 64 k-points): 13 to 25 s each on 16 vCPUs (AMD EPYC), summing to 7.3 min.", "r²SCAN DFPT permittivity and Born charges with their ground state (8 atoms, 75 k-points, further k-points of its own for the field's response): 45 s on 4 vCPUs (AMD EPYC).", "phonopy, phonon spectrum and thermal properties from given force constants (8 atoms): 2 s on 4 vCPUs (AMD EPYC).", "phonopy, phonon density of states from given force constants (8 atoms): 2 s on 4 vCPUs (AMD EPYC).", "phonopy, phonon dispersion from given force constants (8 atoms): 2 s on 4 vCPUs (AMD EPYC).", "Together these used 2.4 vCPU-hours."]}}